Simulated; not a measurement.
{"series": "The residual resistivity of amorphous Ti–Si", "what_changes": "the share of Si", "about": "These values are gathered from the members' own records, and the series may have further members that aren't given here. A pair of members is compared in the methods that have both. The methods disagree on it if two put it in opposite orders, each by more than any stated margin, and it's otherwise too close to tell if one is within that margin. Signs are counted likewise. A percentage is null where the mean size is within the margin. Agreement between methods doesn't show that they're right.", "quantities": [{"quantity": "the residual resistivity, in µΩ·cm", "methods_and_checks": ["The Kubo–Greenwood formula on plane-wave DFT in VASP, with our own extrapolation from an added scattering rate η to none, in three glasses of about 140 atoms that a learned potential quenched, with their atoms at rest after relaxations by a learned potential and then PBEsol. The cells' scatter leaves a value unsure by several per cent or more, in all the methods alike, so close members' order is unsure. We haven't tested the size of the glass's cell, or the speed of its quench. This method missed its lab check on glasses. r²SCAN (or PBEsol, for one with moments) was off by a factor of 1.5 on average, where our limit for passing is 1.35, against the measured resistivities of 14 amorphous alloys of transition metals with Si, Al or N. It was too low for 12 of them, and sevenfold too low for the richest in Si. It also put two of Ti with Si in the wrong order, among three pairs that differ only in composition. All were of two elements, only one had N, and none had Cu, Ru, Rh, Ir, B, C, O or two transition metals."], "members": [{"member": "20.0 at.% Si", "r²SCAN": 188.0, "PBEsol": 171.0, "LDA": 167.0}, {"member": "37.5 at.% Si", "r²SCAN": 208.0, "PBEsol": 198.0, "LDA": 196.0}, {"member": "50.0 at.% Si", "r²SCAN": 203.0, "PBEsol": 197.0, "LDA": 197.0}, {"member": "66.7 at.% Si", "note": "In our lab check, glasses with 65% of Si or more came out too low, by up to sevenfold.", "r²SCAN": 180.0, "PBEsol": 174.0, "LDA": 175.0}, {"member": "80.0 at.% Si", "note": "In our lab check, glasses with 65% of Si or more came out too low, by up to sevenfold.", "r²SCAN": 146.0, "PBEsol": 137.0, "LDA": 139.0}], "agreement": {"margin": 10.0, "all methods": {"on_each_member's_sign": {"agree": 5, "disagree": 0}, "on_each_pair's_order": {"agree": 8, "disagree": 0, "too_close_to_tell": 2}}, "PBEsol against r²SCAN": {"on_each_member's_sign": {"agree": 5, "disagree": 0}, "on_each_pair's_order": {"agree": 8, "disagree": 0, "too_close_to_tell": 2}, "mean_difference": -9.6, "mean_absolute_difference_as_percent_of_the_mean_size": 5.2, "mean_absolute_difference_in_changes_between_members_as_percent_of_their_mean_size": 17.7}, "LDA against r²SCAN": {"on_each_member's_sign": {"agree": 5, "disagree": 0}, "on_each_pair's_order": {"agree": 8, "disagree": 0, "too_close_to_tell": 2}, "mean_difference": -10.2, "mean_absolute_difference_as_percent_of_the_mean_size": 5.5, "mean_absolute_difference_in_changes_between_members_as_percent_of_their_mean_size": 25.9}}}]}